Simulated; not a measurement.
{"formula": "Co2Ni", "space_group": "C2/m", "property": "orbital make-up of the electronic states", "method": {"name": "r²SCAN, with Löwdin's projections of the states", "program": "our DFT code", "known_error": "In our tests on 61 crystals, our DFT code and VASP agreed within 0.05 eV on a centre and 1 point on a share nine times in ten, but another choice of orbitals often changes a share by 10 to 60% of itself, and typically moves a centre by 0.1 eV, or by 0.3 for an early metal's d and 0.7 for a metal's p."}, "notes": ["Our DFT code projects the states on free atoms' orbitals, made orthogonal by Löwdin's method, and our own script averages over energy, so counts and shares are approximate.", "A shell's centre is the mean energy of the middle 80% of its filled states, over all its element's atoms, and its marks are the means around their 10% and 90% points. Its count includes its share of the bonds, so a formally empty shell has one too.", "Energies are from the Fermi level, and states are counted down to −12 eV. A shell may have gaps between its marks, so its centre is a mean and needn't be a level. Weight in a distant band can pull a mark far out, and the centre too.", "Densities of states are of both spins, and are converged to about 5%, except beside narrow peaks and in dips. Those at the Fermi level are averaged over about 0.1 eV, so beside a steep edge they take in its tail.", "The rest of the states lies in shells that aren't named, such as most elements' outer s, or in no orbital, as between the atoms. Most metals' empty p shells aren't projected on, so their neighbours' counts and shares take in part of that weight.", "The remaining notes are on the crystal's structure and ground state.", "r²SCAN puts the magnetic metals Cr, Fe and Co too low in energy beside many of their compounds, so one that has been made can seem unstable, most of all where that element is among its competing phases.", "r²SCAN can give a metal moments that are too large, or that the real one lacks, and can choose the wrong order."], "structure": {"cell": {"a": 7.858, "b": 3.469, "c": 4.955, "beta": 108.91}, "sites": [["Co", "2a", 0, 0, 0], ["Co", "2c", 0, 0, 0.5], ["Co", "4i", 0.3338, 0, 0.1668], ["Ni", "4i", 0.3313, 0, 0.6644]], "relaxed_in": "r²SCAN", "starting_structure": "a calculated one from the Alexandria database"}, "values": {"filled_shells": {"Co 3d": {"electrons_per_atom": 7.7, "centre_eV": -2.99, "lower_mark_eV": -5.1, "upper_mark_eV": -1.0}, "Ni 3d": {"electrons_per_atom": 8.8, "centre_eV": -2.38, "lower_mark_eV": -4.5, "upper_mark_eV": -0.9}}, "states_at_the_fermi_level_per_eV_per_atom": 0.93, "mean_states_per_eV_per_atom_in_ranges_from_the_fermi_level": {"−1.5 to 0 eV": 1.24, "−0.3 to 0 eV": 0.83, "0 to 0.3 eV": 0.92, "0 to 1.5 eV": 1.06}, "shares_at_the_fermi_level_percent": {"Co 3d": 65, "Ni 3d": 26, "the rest": 10}, "states_at_the_fermi_level_per_eV_per_atom_of_its_element": {"Co 3d": 0.9, "Ni 3d": 0.71}}, "ground_state": {"method": "r²SCAN", "program": "our DFT code", "energy_above_hull_meV_per_atom": 23, "magnetic_order": "ferromagnetic"}, "notes_on_the_results": {"notes": ["Within 1.5 eV of the Fermi level the density of states, per eV and atom and averaged over about 0.1 eV, is highest (2.85) at −1.45 eV. Within 1.5 eV of the Fermi level it is lowest (0.38) at the upper end of that range.", "The remaining notes are on the crystal's structure and ground state.", "Another structure of this formula, one from Alexandria in space group Cmcm, lies 8 meV per atom below the crystal."]}, "run_times": {"this_property": ["Our DFT code, r²SCAN single point with density of states (6 atoms, 968 k-points, 6,174-point k-mesh for the density of states, spin-polarised): 87 s on 16 vCPUs (AMD EPYC)."]}}